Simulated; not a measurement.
{"formula": "Ni4ZnAl3", "space_group": "P4/mmm", "property": "Bader charges", "method": {"name": "r²SCAN, with Bader's analysis of the density", "program": "our DFT code", "known_error": "In our tests on over 100 crystals, our DFT code's and VASP's mean charges of an element differed by 0.01 e in the median, and by about 0.3 e at most, in perchlorates, where our DFT code's match a calculation with all the electrons."}, "notes": ["Sites are numbered by element in the order of the structure's list, and are given only where an element's atoms differ by 0.05 e or more.", "A Bader charge is not an oxidation state: in a salt it's usually smaller, and in an alloy it also counts how the atoms share the space.", "Our own script averages the atoms' charges, and gives any maximum of the density on a bond between two like atoms of a non-metal or metalloid to those atoms.", "Electrons between the atoms, as in an electride, count as an atom's unless the density has a maximum there."], "structure": {"cell": {"a": 2.86, "c": 11.436}, "sites": [["Ni", "2g", 0, 0, 0.1273], ["Ni", "2g", 0, 0, 0.3745], ["Zn", "1c", 0.5, 0.5, 0], ["Al", "1d", 0.5, 0.5, 0.5], ["Al", "2h", 0.5, 0.5, 0.2488]], "relaxed_in": "r²SCAN", "starting_structure": "a calculated one from the Alexandria database"}, "values": {"mean_charges_e": {"Ni": -1.48, "Zn": 0.2, "Al": 1.9}, "charges_of_unlike_sites_e": {"Ni1": -1.1, "Ni2": -1.85}, "mean_basin_volumes_Å3": {"Ni": 16.3, "Zn": 11.4, "Al": 5.7}}, "ground_state": {"method": "r²SCAN", "program": "our DFT code", "energy_above_hull_meV_per_atom": 1, "magnetic_order": "none"}, "run_times": {"this_property": ["Our DFT code, r²SCAN single point with Bader charges (8 atoms, 864 k-points): 24 s on 4 vCPUs (AMD EPYC)."]}}